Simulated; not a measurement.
{"subject": "A step of wet etching: the Si–O bond of Si(OH)F₂–OSiH₃, attacked in water by H₃O⁺ (hydrolysis), with 3 further water molecules", "context": "The cluster is a free molecule that stands for one site of SiO₂, with no lattice to hold it. The etchant is met in acid baths. Clusters and etchants are crossed systematically, so this needn't be a workable etch, and one step's rate isn't a film's etch rate.", "cluster_smiles": "O[Si:1](F)(F)[O:2][SiH3]", "etchant_smiles": "[OH3+:3]", "numbered_atoms": "1 is the centre, 2 leaves it, and 3 or an atom like it attacks. Protons on N, O, S and halogens are free to move, so the names are of the starting forms.", "total_charge": 1, "method": {"search": "A learned potential (OrbMol-v2), with a correction for the solvent that we fitted to DFT, searched at random for the complexes, intermediates and saddles, with protons passing directly or by way of the other molecules. It kept only paths on which the named etchant breaks the named bond, though a water may bind the centre too, and which leave the cluster's other bonds whole. So an attack by another of the molecules, on another bond or on a capping group may be faster. Most of that search ran on a quicker network that we taught to copy the potential, which then refined the lowest. All structures are closed shells, so no path by way of radicals, or of the solid's own electrons and holes, was searched.", "structures_and_vibrations": "B3LYP-D4 in PySCF, in a C-PCM continuum of water with SMD's radii (but at least 2 Å for metals), then converged the lowest candidates, followed each saddle downhill to both its ends by relaxations in short steps, and gave the vibrations, by differences of its forces. Its basis is def2-SVP on H to F, and def2-TZVP on heavier atoms without the main groups' f functions, with diffuse functions on N, chalcogens and halogens. Every structure, vibration and energy here is from DFT or beyond. ", "energies": "Final energies are single points by PySCF, in the def2-TZVPD basis with density fitting, in SMD's continuum of water at 25 °C, with SMD18's radii for Br and I and at least 2 Å for each metal. Elements past Kr have def2's scalar-relativistic core potentials, and there is no other relativity, no spin–orbit coupling and no counterpoise correction. The second continuum is C-PCM, with 1.2 times the van der Waals radii (1.32 Å for H, and at least 2.4 Å for metals) and no surface tensions. The values in a vacuum are on the same structures. There most ions with two or more negative charges don't bind their last electrons, which only the basis holds in. CCSD(T) is a composite estimate of its basis limit in a vacuum, with ωB97M-V's solvation energy added: Hartree–Fock in quadruple zeta, MP2's correlation extrapolated from triple and quadruple zeta (both by PySCF), and Psi4's DLPNO-CCSD(T) less its local MP2 in triple zeta, with its normal cut-offs, but for a tight one on pairs and looser ones on triples. The bases are jun-cc-pV(n+d)Z for H, B to F and Al to Cl, cc-pwCVnZ for the d block, and aug-cc-pwCVnZ less its highest diffuse shell for the heavier p block, with core potentials from Cu on. The d block's outer cores and the heavier p block's d shells are correlated, and other cores are frozen. On 14 small reactions of ours, the local approximation was 0.014 eV (0.6% of their mean size) from canonical CCSD(T) on average, and at most 0.04 eV (3%), and bound every complex a little too weakly.", "charges_and_bond_orders": "Charges, Wiberg's bond orders (both in intrinsic atomic orbitals) and frontier levels are ωB97M-V's in SMD. Atoms are numbered by their lines in that point's own structure, and angles are in degrees.", "free_energies": "A free energy adds to each method's energy the zero-point and thermal terms of a rigid rotor and harmonic oscillator, with Grimme's free-rotor entropy for soft modes, at 1 mol/L. Each state is the lowest arrangement that was found for it, with no symmetry number or entropy of conformers, so values are for one bond. Changes of conformer and of hydrogen bonds, the moves of protons away from an intermediate's centre or within the reactants' and products' complexes, and a metal's uptake of water are all taken to be fast.", "barriers_and_rates": "The barrier is the largest rise in free energy along the path, from the separate reactants, their complex, or any intermediate that is reached before that rise's top. B3LYP-D4, with estimated thermal terms, judges which minima off the path are so reached. But where such a minimum seemed deep enough to raise the barrier, and its way in lay within about 30 kJ/mol of that top, ωB97M-V at 25 °C settles it for all methods. Every method's barrier is along the path that is lowest by ωB97M-V, which needn't be its own lowest. Rates are Eyring's, with no tunnelling or recrossing. The continuum is that of pure water at 25 °C at every temperature, which is a rough stand-in for a hot or concentrated bath, and its own entropy is counted in the energy. Bringing molecules together costs a gas's entropy here, so a barrier from the separate reactants probably grows too fast with temperature, by roughly 15 kJ/mol in 100 K, and these rates give no reliable activation energy."}, "known_errors": "These calculations missed their check against measurements, in every method. On 31 measured rates of molecules in water, ωB97M-V's barriers are 13 kJ/mol (17%) off on average, which is over a hundredfold in rate. It orders 49 of 53 clearly different pairs of molecules' rates rightly, but its differences are about as far off as the measured ones are large. Against 19 etch rates of Si, Ge and their compounds, each taken as one site's barrier, it's 27 kJ/mol (30%) off, and orders only 16 of 21 clear pairs rightly, so it doesn't predict selectivities. Its 22 activation energies are 30 kJ/mol (51%) too low on average. No molecule tested an oxidation, fluoride's attack on Si, or any bond of Si or Ge but Si–O, and nothing tested HfO₂, ZrO₂, a low-k film or any III–V compound but AlN. For Si–O bonds, ωB97M-V's barriers are 13 kJ/mol (19%) too high on average for four methylsiloxanes with H₃O⁺ and OH⁻, but 30 (30%) too low against six etch rates of silica. H₃O⁺ has to stay beside the bond, and one of its own few waters attacks, so its barrier is probably higher than in a bath. Water's own path also runs in such a bath, so a barrier above water's doesn't mean that this etchant slows the step. In our own tests, three new searches in place of the one, with an earlier and less thorough way of following them up, moved 102 barriers by 4 kJ/mol (6%) on average, 13 of them by over 10, and by at most 26. Converging and vibrating the structures again in a triple-zeta basis on every atom moved 21 smaller cases' barriers by 1.2 kJ/mol (1.4%) on average, and by at most 4. The forces leave out the grid's response. Adding it, on a finer grid, moved 34 structures' free energies by 0.3 kJ/mol on average (0.4% of a typical barrier), and by at most 3.", "separate_reactants": {"about": "The zero of every level is the cluster alone at 1 mol/L, and the etchant together with its waters at 1 mol/L, each in the continuum.", "cluster": {"centre": "Si2", "centre's_charge": 2.09, "centre's_neighbours": [{"atoms": "Si2–O5", "group": "O(Si), which leaves", "length_ang": 1.585, "bond_order": 0.78, "charge": -1.02, "hydrogen_bonds_accepted": 0}, {"atoms": "Si2–O1", "group": "OH", "length_ang": 1.609, "bond_order": 0.79, "charge": -0.91, "hydrogen_bonds_accepted": 0, "angle_from_the_leaving_atom": 111}, {"atoms": "Si2–F3", "group": "F", "length_ang": 1.598, "bond_order": 0.64, "charge": -0.58, "hydrogen_bonds_accepted": 0, "angle_from_the_leaving_atom": 110}, {"atoms": "Si2–F4", "group": "F", "length_ang": 1.598, "bond_order": 0.64, "charge": -0.58, "hydrogen_bonds_accepted": 0, "angle_from_the_leaving_atom": 110}], "highest_filled_eV": -11.554, "lowest_empty_eV": 0.622, "imaginary_modes_counted_as_real_per_cm": ["61i"]}, "etchant_with_its_waters": {"molecules": "H₃O⁺ + 3 H₂O", "highest_filled_eV": -12.24, "imaginary_modes_counted_as_real_per_cm": ["30i"]}}, "mechanism": "associative: the centre takes a new group, and the bond breaks afterwards", "lowest_path_found": [{"point": "the reactants' complex", "molecules": "Si₂H₄O₂F₂ + H₃O⁺ + 3 H₂O", "energy_without_thermal_terms_by_ωB97M-V_kJ_per_mol": -29.3, "centre": "Si2", "centre's_charge": 2.07, "centre's_neighbours": [{"atoms": "Si2–O5", "group": "O(Si), which leaves", "length_ang": 1.588, "bond_order": 0.78, "charge": -1.02, "hydrogen_bonds_accepted": 0}, {"atoms": "Si2–O1", "group": "OH", "length_ang": 1.609, "bond_order": 0.79, "charge": -0.91, "hydrogen_bonds_accepted": 1, "angle_from_the_leaving_atom": 115}, {"atoms": "Si2–F3", "group": "F", "length_ang": 1.599, "bond_order": 0.64, "charge": -0.58, "hydrogen_bonds_accepted": 0, "angle_from_the_leaving_atom": 110}, {"atoms": "Si2–F4", "group": "F", "length_ang": 1.597, "bond_order": 0.64, "charge": -0.58, "hydrogen_bonds_accepted": 0, "angle_from_the_leaving_atom": 109}]}, {"point": "saddle 1", "what": "Between the two ends of its descents, Si2–O10 forms.", "unstable_mode_per_cm": "156i", "that_mode_mostly_changes": ["Si2–O10"], "free_energy_at_25_C_kJ_per_mol": {"ωB97M-V": 57.5, "PBE0-D3(BJ)": 60.3, "r²SCAN-D4": 57.0, "LC-ωPBE-D3(BJ)": 61.6, "CCSD(T)": 64.8, "ωB97M-V in C-PCM": 66.4}, "energy_without_thermal_terms_by_ωB97M-V_kJ_per_mol": -15.3, "centre": "Si2", "centre's_charge": 2.03, "centre's_neighbours": [{"atoms": "Si2–O5", "group": "O(Si), which leaves", "length_ang": 1.606, "bond_order": 0.76, "charge": -1.02, "hydrogen_bonds_accepted": 0}, {"atoms": "Si2–O1", "group": "OH", "length_ang": 1.649, "bond_order": 0.71, "charge": -0.86, "hydrogen_bonds_accepted": 1, "angle_from_the_leaving_atom": 118}, {"atoms": "Si2–F3", "group": "F", "length_ang": 1.605, "bond_order": 0.63, "charge": -0.58, "hydrogen_bonds_accepted": 0, "angle_from_the_leaving_atom": 118}, {"atoms": "Si2–F4", "group": "F", "length_ang": 1.634, "bond_order": 0.59, "charge": -0.61, "hydrogen_bonds_accepted": 0, "angle_from_the_leaving_atom": 100}, {"atoms": "Si2–O10", "group": "OH₂", "length_ang": 2.261, "bond_order": 0.22, "charge": -0.72, "hydrogen_bonds_accepted": 0, "angle_from_the_leaving_atom": 84}]}, {"point": "intermediate 1", "what": "an adduct", "molecules": "Si₂H₆O₃F₂ + H₃O⁺ + 2 H₂O", "free_energy_at_25_C_kJ_per_mol": {"ωB97M-V": 51.3, "PBE0-D3(BJ)": 50.4, "r²SCAN-D4": 45.5, "LC-ωPBE-D3(BJ)": 51.3, "CCSD(T)": 59.1, "ωB97M-V in C-PCM": 60.6}, "energy_without_thermal_terms_by_ωB97M-V_kJ_per_mol": -20.0, "centre": "Si2", "centre's_charge": 2.0, "centre's_neighbours": [{"atoms": "Si2–O5", "group": "O(Si), which leaves", "length_ang": 1.633, "bond_order": 0.71, "charge": -1.03, "hydrogen_bonds_accepted": 0}, {"atoms": "Si2–O1", "group": "OH₂", "length_ang": 1.899, "bond_order": 0.39, "charge": -0.69, "hydrogen_bonds_accepted": 0, "angle_from_the_leaving_atom": 86}, {"atoms": "Si2–F3", "group": "F", "length_ang": 1.622, "bond_order": 0.61, "charge": -0.59, "hydrogen_bonds_accepted": 0, "angle_from_the_leaving_atom": 120}, {"atoms": "Si2–F4", "group": "F", "length_ang": 1.677, "bond_order": 0.54, "charge": -0.62, "hydrogen_bonds_accepted": 0, "angle_from_the_leaving_atom": 95}, {"atoms": "Si2–O9", "group": "OH", "length_ang": 1.668, "bond_order": 0.68, "charge": -0.85, "hydrogen_bonds_accepted": 1, "angle_from_the_leaving_atom": 122}]}, {"point": "saddle 2", "what": "Between the two ends of its descents, H21 moves from O9 to O5.", "unstable_mode_per_cm": "492i", "that_mode_mostly_changes": ["O9–H21", "O5–H21"], "free_energy_at_25_C_kJ_per_mol": {"ωB97M-V": 73.8, "PBE0-D3(BJ)": 72.1, "r²SCAN-D4": 64.7, "LC-ωPBE-D3(BJ)": 71.5, "CCSD(T)": 82.8, "ωB97M-V in C-PCM": 83.0}, "energy_without_thermal_terms_by_ωB97M-V_kJ_per_mol": 8.4, "centre": "Si2", "centre's_charge": 2.0, "centre's_neighbours": [{"atoms": "Si2–O5", "group": "OH(Si), which leaves", "length_ang": 1.796, "bond_order": 0.48, "charge": -0.91, "hydrogen_bonds_accepted": 0}, {"atoms": "Si2–O1", "group": "OH", "length_ang": 1.647, "bond_order": 0.74, "charge": -0.89, "hydrogen_bonds_accepted": 0, "angle_from_the_leaving_atom": 88}, {"atoms": "Si2–F3", "group": "F", "length_ang": 1.673, "bond_order": 0.55, "charge": -0.63, "hydrogen_bonds_accepted": 0, "angle_from_the_leaving_atom": 176}, {"atoms": "Si2–F4", "group": "F", "length_ang": 1.626, "bond_order": 0.61, "charge": -0.59, "hydrogen_bonds_accepted": 0, "angle_from_the_leaving_atom": 90}, {"atoms": "Si2–O10", "group": "OH₂", "length_ang": 1.723, "bond_order": 0.56, "charge": -0.72, "hydrogen_bonds_accepted": 0, "angle_from_the_leaving_atom": 88}], "other_changing_bonds": [{"atoms": "O5–H21", "length_ang": 1.2, "bond_order": 0.42}, {"atoms": "O9–H21", "length_ang": 1.217, "bond_order": 0.41}]}, {"point": "intermediate 2", "what": "an adduct", "molecules": "Si₂H₇O₃F₂⁺ + 3 H₂O", "free_energy_at_25_C_kJ_per_mol": {"ωB97M-V": 70.8, "PBE0-D3(BJ)": 71.6, "r²SCAN-D4": 65.7, "LC-ωPBE-D3(BJ)": 70.2, "CCSD(T)": 78.1, "ωB97M-V in C-PCM": 76.5}, "energy_without_thermal_terms_by_ωB97M-V_kJ_per_mol": 3.6, "centre": "Si2", "centre's_charge": 2.01, "centre's_neighbours": [{"atoms": "Si2–O5", "group": "OH(Si), which leaves", "length_ang": 1.867, "bond_order": 0.41, "charge": -0.84, "hydrogen_bonds_accepted": 0}, {"atoms": "Si2–O1", "group": "OH", "length_ang": 1.641, "bond_order": 0.74, "charge": -0.89, "hydrogen_bonds_accepted": 0, "angle_from_the_leaving_atom": 85}, {"atoms": "Si2–F3", "group": "F", "length_ang": 1.619, "bond_order": 0.61, "charge": -0.59, "hydrogen_bonds_accepted": 0, "angle_from_the_leaving_atom": 88}, {"atoms": "Si2–F4", "group": "F", "length_ang": 1.66, "bond_order": 0.56, "charge": -0.62, "hydrogen_bonds_accepted": 0, "angle_from_the_leaving_atom": 178}, {"atoms": "Si2–O9", "group": "OH₂", "length_ang": 1.698, "bond_order": 0.6, "charge": -0.74, "hydrogen_bonds_accepted": 0, "angle_from_the_leaving_atom": 87}]}, {"point": "saddle 3", "what": "Between the two ends of its descents, H20 moves from O9 to O7.", "unstable_mode_per_cm": "426i", "that_mode_mostly_changes": ["O7–H20", "O9–H20"], "free_energy_at_25_C_kJ_per_mol": {"ωB97M-V": 69.4, "PBE0-D3(BJ)": 69.4, "r²SCAN-D4": 63.2, "LC-ωPBE-D3(BJ)": 68.5, "CCSD(T)": 78.0, "ωB97M-V in C-PCM": 77.2}, "energy_without_thermal_terms_by_ωB97M-V_kJ_per_mol": 5.3, "note": "By ωB97M-V, with the thermal terms, it lies under a neighbouring minimum, and so is no barrier from that side.", "centre": "Si2", "centre's_charge": 2.0, "centre's_neighbours": [{"atoms": "Si2–O5", "group": "OH(Si), which leaves", "length_ang": 1.887, "bond_order": 0.39, "charge": -0.83, "hydrogen_bonds_accepted": 0}, {"atoms": "Si2–O1", "group": "OH", "length_ang": 1.643, "bond_order": 0.74, "charge": -0.89, "hydrogen_bonds_accepted": 0, "angle_from_the_leaving_atom": 84}, {"atoms": "Si2–F3", "group": "F", "length_ang": 1.621, "bond_order": 0.61, "charge": -0.59, "hydrogen_bonds_accepted": 0, "angle_from_the_leaving_atom": 87}, {"atoms": "Si2–F4", "group": "F", "length_ang": 1.663, "bond_order": 0.56, "charge": -0.62, "hydrogen_bonds_accepted": 0, "angle_from_the_leaving_atom": 180}, {"atoms": "Si2–O9", "group": "OH₂", "length_ang": 1.682, "bond_order": 0.63, "charge": -0.78, "hydrogen_bonds_accepted": 0, "angle_from_the_leaving_atom": 87}], "other_changing_bonds": [{"atoms": "O7–H20", "length_ang": 1.241, "bond_order": 0.39}, {"atoms": "O9–H20", "length_ang": 1.175, "bond_order": 0.44}]}, {"point": "intermediate 3", "what": "an adduct", "molecules": "Si₂H₆O₃F₂ + H₃O⁺ + 2 H₂O", "free_energy_at_25_C_kJ_per_mol": {"ωB97M-V": 68.2, "PBE0-D3(BJ)": 67.7, "r²SCAN-D4": 64.1, "LC-ωPBE-D3(BJ)": 67.2, "CCSD(T)": 78.0, "ωB97M-V in C-PCM": 77.6}, "energy_without_thermal_terms_by_ωB97M-V_kJ_per_mol": -8.0, "centre": "Si2", "centre's_charge": 1.99, "centre's_neighbours": [{"atoms": "Si2–O5", "group": "OH(Si), which leaves", "length_ang": 1.886, "bond_order": 0.39, "charge": -0.83, "hydrogen_bonds_accepted": 0}, {"atoms": "Si2–O1", "group": "OH", "length_ang": 1.647, "bond_order": 0.73, "charge": -0.9, "hydrogen_bonds_accepted": 0, "angle_from_the_leaving_atom": 84}, {"atoms": "Si2–F3", "group": "F", "length_ang": 1.673, "bond_order": 0.55, "charge": -0.63, "hydrogen_bonds_accepted": 0, "angle_from_the_leaving_atom": 180}, {"atoms": "Si2–F4", "group": "F", "length_ang": 1.625, "bond_order": 0.6, "charge": -0.59, "hydrogen_bonds_accepted": 0, "angle_from_the_leaving_atom": 87}, {"atoms": "Si2–O10", "group": "OH", "length_ang": 1.67, "bond_order": 0.67, "charge": -0.85, "hydrogen_bonds_accepted": 1, "angle_from_the_leaving_atom": 86}]}, {"point": "saddle 4", "what": "Between the two ends of its descents, Si2–O5 breaks and H17 moves from O7 to O9.", "unstable_mode_per_cm": "35i", "that_mode_mostly_changes": ["Si2–O5"], "free_energy_at_25_C_kJ_per_mol": {"ωB97M-V": 70.6, "PBE0-D3(BJ)": 71.0, "r²SCAN-D4": 65.9, "LC-ωPBE-D3(BJ)": 73.9, "CCSD(T)": 79.3, "ωB97M-V in C-PCM": 80.0}, "energy_without_thermal_terms_by_ωB97M-V_kJ_per_mol": 2.5, "centre": "Si2", "centre's_charge": 2.04, "centre's_neighbours": [{"atoms": "Si2–O5", "group": "OH(Si), which leaves", "length_ang": 2.4, "bond_order": 0.16, "charge": -0.88, "hydrogen_bonds_accepted": 0}, {"atoms": "Si2–O1", "group": "OH", "length_ang": 1.617, "bond_order": 0.8, "charge": -0.9, "hydrogen_bonds_accepted": 0, "angle_from_the_leaving_atom": 80}, {"atoms": "Si2–F3", "group": "F", "length_ang": 1.618, "bond_order": 0.61, "charge": -0.6, "hydrogen_bonds_accepted": 0, "angle_from_the_leaving_atom": 178}, {"atoms": "Si2–F4", "group": "F", "length_ang": 1.602, "bond_order": 0.63, "charge": -0.57, "hydrogen_bonds_accepted": 0, "angle_from_the_leaving_atom": 78}, {"atoms": "Si2–O8", "group": "OH", "length_ang": 1.641, "bond_order": 0.72, "charge": -0.86, "hydrogen_bonds_accepted": 1, "angle_from_the_leaving_atom": 79}], "other_changing_bonds": [{"atoms": "O7–H17", "length_ang": 1.115, "bond_order": 0.51}, {"atoms": "O9–H17", "length_ang": 1.325, "bond_order": 0.32}]}, {"point": "the products' complex", "molecules": "SiH₂O₂F₂ + SiH₄O + H₃O⁺ + 2 H₂O", "energy_without_thermal_terms_by_ωB97M-V_kJ_per_mol": -13.8, "centre": "Si2", "centre's_charge": 2.09, "centre's_neighbours": [{"atoms": "Si2–O5", "group": "OH(Si), which leaves", "length_ang": 3.758, "bond_order": 0, "charge": -0.87, "hydrogen_bonds_accepted": 1}, {"atoms": "Si2–O1", "group": "OH", "length_ang": 1.602, "bond_order": 0.8, "charge": -0.9, "hydrogen_bonds_accepted": 1}, {"atoms": "Si2–F3", "group": "F", "length_ang": 1.595, "bond_order": 0.65, "charge": -0.57, "hydrogen_bonds_accepted": 0}, {"atoms": "Si2–F4", "group": "F", "length_ang": 1.595, "bond_order": 0.65, "charge": -0.57, "hydrogen_bonds_accepted": 0}, {"atoms": "Si2–O9", "group": "OH", "length_ang": 1.616, "bond_order": 0.77, "charge": -0.89, "hydrogen_bonds_accepted": 1}], "imaginary_modes_counted_as_real_per_cm": ["18i"]}], "barrier": {"range_over_the_methods_kJ_per_mol": 17.1, "that_range_as_percent_of_ωB97M-V's_barrier": 23, "by_ωB97M-V_it_runs": "from the separate reactants to saddle 2", "its_parts_by_ωB97M-V_kJ_per_mol": {"energy_in_a_vacuum": 29.2, "the_continuum": -20.8, "zero_point_energy": 5.2, "thermal_enthalpy": -6.2, "minus_T_times_entropy": 66.3}, "the_same_rise_by_the_structures'_B3LYP-D4_kJ_per_mol": 75.9}, "rates": [{"celsius": 25, "barrier_by_ωB97M-V_kJ_per_mol": 73.8, "log10_of_the_rate_per_second_with_1_mol_per_L_of_etchant": {"ωB97M-V": -0.1, "PBE0-D3(BJ)": 0.2, "r²SCAN-D4": 1.2, "LC-ωPBE-D3(BJ)": -0.2, "CCSD(T)": -1.7, "ωB97M-V in C-PCM": -1.8}, "log10_of_the_dilute_rate_constant_from_the_separate_reactants_by_ωB97M-V_L_per_mol_s": -0.1}, {"celsius": 80, "barrier_by_ωB97M-V_kJ_per_mol": 85.5, "log10_of_the_rate_per_second_with_1_mol_per_L_of_etchant": {"ωB97M-V": 0.2, "PBE0-D3(BJ)": 0.5, "r²SCAN-D4": 1.4, "LC-ωPBE-D3(BJ)": 0.2, "CCSD(T)": -1.1, "ωB97M-V in C-PCM": -1.1}}, {"celsius": 160, "barrier_by_ωB97M-V_kJ_per_mol": 102.3, "log10_of_the_rate_per_second_with_1_mol_per_L_of_etchant": {"ωB97M-V": 0.6, "PBE0-D3(BJ)": 0.8, "r²SCAN-D4": 1.6, "LC-ωPBE-D3(BJ)": 0.7, "CCSD(T)": -0.5, "ωB97M-V in C-PCM": -0.5}}], "net_reaction": {"about": "That bond's reaction with the neutral reagent, between separate molecules in the continuum with no explicit water, each at 1 mol/L but for water, which is pure. Against eight measured equilibria, ωB97M-V's net reactions are 28 kJ/mol (109%) too favourable for the four in which HF replaces a borate's OH, and 6 (47%) off on average for the rest.", "smiles": "O + O[Si](F)(F)O[SiH3] >> O[SiH3] + O[Si](O)(F)F", "free_energy_at_25_C_kJ_per_mol": {"ωB97M-V": 1.2, "PBE0-D3(BJ)": 1.5, "r²SCAN-D4": 0.1, "LC-ωPBE-D3(BJ)": 3.1, "CCSD(T)": 3.9, "ωB97M-V in C-PCM": 1.9}, "energy_without_thermal_terms_by_ωB97M-V_kJ_per_mol": 16.8}, "other_saddles_or_held_points": {"about": "These are the structures' own B3LYP-D4 energies, with no thermal terms, above the reactants' complex. None is on the paths above.", "list": [{"between": ["intermediate 3", "an adduct"], "is_a_saddle": true, "energy_kJ_per_mol": 38.6, "changing_bonds_ang": ["O–H 1.25", "O–H 1.17"]}, {"between": ["intermediate 1", "an adduct"], "is_a_saddle": true, "energy_kJ_per_mol": 48.7, "changing_bonds_ang": ["O–H 1.15", "O–H 1.28"]}, {"between": ["the products' complex", "intermediate 2"], "is_a_saddle": true, "energy_kJ_per_mol": 66.5, "changing_bonds_ang": ["Si–O 2.21", "O–H 1.13", "O–H 1.30"]}]}, "starts_in_the_search": 10060, "series": ["Si–OSiH₃, with OH or F on the centre, in which what changes is the number of F groups on the centre", "Si(OH)F₂–OSiH₃ with each etchant"], "structures_ang": {"the separate cluster": ["O -1.799 0.250 1.042", "Si -0.204 0.268 1.256", "F 0.288 1.692 1.790", "F 0.234 -0.749 2.408", "O 0.548 -0.094 -0.092", "Si 0.784 -0.392 -1.704", "H -2.414 0.453 1.764", "H -0.520 -0.711 -2.328", "H 1.712 -1.537 -1.819", "H 1.371 0.819 -2.318"], "the reactants' complex": ["O 1.520 -0.569 0.622", "Si 1.860 0.120 -0.792", "F 1.270 -0.777 -1.976", "F 3.439 0.045 -1.013", "O 1.381 1.626 -0.948", "Si 0.405 2.963 -0.960", "O -1.665 0.310 -0.271", "O -1.676 -2.150 -0.756", "O 0.313 -3.076 0.472", "O -0.341 0.560 2.122", "H 0.869 -0.134 1.247", "H -0.602 2.822 -2.033", "H 1.276 4.130 -1.224", "H -0.246 3.101 0.360", "H -1.529 -2.283 -1.710", "H -2.545 0.715 -0.306", "H -1.335 0.451 0.648", "H -0.859 -2.566 -0.242", "H -1.691 -1.113 -0.568", "H 0.856 -2.273 0.643", "H 0.080 -3.430 1.346", "H -0.622 0.065 2.908", "H -0.158 1.463 2.430"], "saddle 1": ["O 1.723 -0.537 1.180", "Si 0.802 0.650 1.860", "F 1.556 2.002 2.283", "F 0.660 0.034 3.367", "O -0.744 0.745 1.437", "Si -1.913 1.408 0.471", "O 0.624 0.272 -2.504", "O 0.707 -1.774 -0.929", "O -1.672 -2.269 -0.160", "O 1.147 1.642 -0.142", "H 2.034 -1.224 1.795", "H -1.857 2.884 0.567", "H -1.721 0.980 -0.931", "H -3.212 0.914 0.977", "H 1.241 0.298 -3.254", "H 0.644 -1.037 -1.627", "H -0.247 0.510 -2.864", "H 1.161 -1.352 -0.138", "H -0.256 -2.003 -0.626", "H -1.742 -2.193 0.806", "H -1.972 -3.170 -0.366", "H 2.019 2.062 -0.212", "H 1.016 1.158 -0.990"], "intermediate 1": ["O -0.909 0.754 -0.958", "Si -0.787 -1.127 -1.181", "F -1.715 -0.911 -2.494", "F -0.705 -2.784 -1.427", "O -1.481 -1.223 0.294", "Si -1.950 -2.388 1.369", "O -0.449 1.689 1.446", "O 2.435 1.105 -1.299", "O 0.855 -0.915 -1.381", "O 2.165 2.220 0.886", "H -0.740 1.126 -0.034", "H -2.449 -1.684 2.572", "H -0.800 -3.248 1.733", "H -3.032 -3.218 0.789", "H -0.471 1.335 -1.603", "H -0.629 1.013 2.122", "H -0.996 2.453 1.692", "H 2.200 1.735 -2.004", "H 2.322 1.596 -0.342", "H 1.357 -1.721 -1.582", "H 1.783 0.319 -1.349", "H 2.756 1.833 1.552", "H 1.242 2.042 1.200"], "saddle 2": ["O -2.210 1.002 1.012", "Si -1.035 1.057 -0.141", "F -0.799 2.707 -0.002", "F -1.382 1.185 -1.724", "O -1.171 -0.730 -0.270", "Si -2.085 -1.770 0.702", "O 2.050 -1.325 0.040", "O 2.313 2.667 0.591", "O 0.240 -1.845 -1.878", "O 0.640 0.843 0.198", "H -2.450 1.839 1.436", "H -1.729 -3.118 0.206", "H -3.529 -1.527 0.512", "H -1.689 -1.629 2.117", "H 2.995 -1.121 -0.059", "H 1.992 -1.949 0.783", "H 1.100 -1.788 -1.389", "H 2.062 3.250 1.327", "H 2.405 3.254 -0.178", "H 0.347 -1.343 -2.705", "H -0.514 -1.263 -1.121", "H 1.300 1.643 0.357", "H 1.149 -0.039 0.188"], "intermediate 2": ["O 2.154 -1.394 -0.306", "Si 1.453 0.089 -0.273", "F 1.478 1.085 -1.549", "F 2.717 0.860 0.477", "O -0.002 -0.767 -1.070", "Si -0.268 -2.456 -1.198", "O -2.078 0.299 0.965", "O -1.986 0.687 -1.794", "O 0.391 0.566 0.963", "O 1.036 1.958 2.956", "H 1.307 2.857 2.704", "H -1.650 -2.533 -1.717", "H 0.686 -3.039 -2.157", "H -0.170 -3.057 0.143", "H -2.334 0.532 0.046", "H -0.758 -0.171 -1.426", "H 3.027 -1.484 0.104", "H -2.576 0.276 -2.448", "H -1.759 1.560 -2.155", "H -0.669 0.433 0.981", "H 0.708 1.147 1.772", "H -2.502 0.958 1.539", "H 1.794 1.593 3.442"], "saddle 3": ["O 2.156 -1.384 -0.288", "Si 1.454 0.101 -0.268", "F 1.493 1.066 -1.570", "F 2.728 0.879 0.467", "O 0.005 -0.786 -1.087", "Si -0.219 -2.477 -1.237", "O -2.033 0.400 0.958", "O -2.055 0.641 -1.743", "O 0.376 0.581 0.931", "O 1.030 2.035 2.939", "H 1.646 2.752 2.718", "H -1.591 -2.582 -1.779", "H 0.761 -3.028 -2.188", "H -0.131 -3.096 0.097", "H -2.299 0.574 0.021", "H -0.763 -0.209 -1.424", "H 3.028 -1.467 0.126", "H -2.693 0.212 -2.337", "H -1.875 1.514 -2.130", "H -0.794 0.479 0.958", "H 0.699 1.160 1.712", "H -2.409 1.116 1.498", "H 1.484 1.520 3.627"], "intermediate 3": ["O -0.438 -2.022 -1.995", "Si -0.752 -1.936 -0.381", "F -0.799 -3.590 -0.137", "F -2.276 -1.737 0.145", "O -0.711 -0.072 -0.662", "Si -0.241 0.774 -2.068", "O 2.258 0.119 0.884", "O -1.429 1.407 1.326", "O 1.169 2.274 1.418", "O 0.435 -1.686 0.767", "H -0.323 -2.907 -2.371", "H -0.310 2.191 -1.652", "H -1.195 0.506 -3.159", "H 1.139 0.394 -2.418", "H -1.024 0.495 0.127", "H 1.802 1.067 1.117", "H 2.691 0.186 0.014", "H -2.147 2.028 1.115", "H -1.735 0.905 2.100", "H 1.435 2.604 2.291", "H 0.202 2.077 1.480", "H 1.526 -0.594 0.816", "H 0.723 -2.482 1.242"], "saddle 4": ["O -0.586 1.810 -2.480", "Si -1.435 1.672 -1.111", "F -2.839 2.317 -1.590", "F -1.044 2.674 0.076", "O 0.667 0.781 -0.370", "Si 1.632 1.396 0.844", "O -1.323 -0.948 1.752", "O -1.907 0.203 -0.550", "O 0.641 -2.351 1.398", "O 1.180 -1.734 -1.169", "H 0.342 1.531 -2.443", "H 1.969 2.795 0.504", "H 2.860 0.571 0.926", "H 0.913 1.354 2.139", "H 0.570 -2.099 -1.831", "H -1.118 -0.265 2.416", "H -0.427 -1.596 1.609", "H -1.520 -0.476 0.886", "H -2.819 -0.067 -0.758", "H 0.887 -2.245 0.440", "H 0.434 -3.290 1.530", "H 0.851 -0.141 -0.694", "H 2.071 -1.892 -1.522"], "the products' complex": ["O 1.170 -0.565 -1.087", "Si 1.631 0.951 -1.320", "F 2.519 1.125 -2.633", "F 2.610 1.315 -0.115", "O 0.444 -1.243 1.492", "Si 1.114 -0.515 2.839", "O -1.982 1.613 0.149", "O -1.093 -1.611 -1.984", "O 0.363 1.952 -1.374", "O -1.913 -0.894 0.428", "H 0.358 -0.956 -1.523", "H 0.290 -0.964 3.981", "H 2.522 -0.946 2.998", "H 1.058 0.961 2.710", "H -1.164 1.819 -0.355", "H 0.881 -1.111 0.619", "H -1.979 0.147 0.347", "H -1.070 -2.558 -2.202", "H -1.528 -1.177 -2.738", "H 0.446 2.872 -1.677", "H -1.892 2.084 0.994", "H -1.721 -1.228 -0.501", "H -1.063 -1.071 0.950"]}, "run_times": ["search by a learned potential (OrbMol-v2) plus a model of solvation, 2 runs (13 to 23 atoms): 310 to 1,577 s each on 16 vCPUs (AMD EPYC).", "convergence of saddles, with the descents to their ends, by B3LYP-D4 in C-PCM water, in PySCF, 8 runs (23 atoms): 268 to 1,009 s each on 8 vCPUs (AMD EPYC).", "relaxation of the lowest candidates by B3LYP-D4 in C-PCM water, in PySCF, 5 runs (23 atoms): 344 to 429 s each on 8 vCPUs (AMD EPYC, Intel Xeon).", "vibrations by B3LYP-D4 in C-PCM water, in PySCF, 9 runs (23 atoms): 446 to 708 s each on 16 vCPUs (AMD EPYC, Intel Xeon).", "search by a learned potential (OrbMol-v2) plus a model of solvation, 4 runs (3 to 10 atoms): 10 to 237 s each on 4 vCPUs (AMD EPYC, Intel Xeon).", "relaxation of the lowest candidates by B3LYP-D4 in C-PCM water, in PySCF, 5 runs (3 to 13 atoms): 17 to 294 s each on 4 vCPUs (AMD EPYC).", "vibrations by B3LYP-D4 in C-PCM water, in PySCF, 5 runs (3 to 13 atoms): 7 to 150 s each on 4 vCPUs (AMD EPYC, Intel Xeon).", "def2-TZVPD single points in PySCF, in four functionals in SMD water, and in ωB97M-V also in C-PCM and a vacuum, 14 runs (3 to 23 atoms): 18 to 611 s each on 4 vCPUs (AMD EPYC, Intel Xeon)."]}